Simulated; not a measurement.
{"formula": "AgZnInSe3", "space_group": "Cm", "property": "second-order optical susceptibility", "method": {"name": "r²SCAN perturbation theory to third order, for the electrons at low frequency with the ions held, on the structure from r²SCAN+rVV10", "program": "The DFT code, with our own scripts for the figures over directions", "known_error": "The error of these figures isn't known, since our tests against measurement counted no such run."}, "notes": ["The response has local fields but no excitons, and keeps r²SCAN's own gap, which is about 0.4 eV on its k-mesh, though a mesh can miss the band edges.", "The remaining notes are on the crystal's structure and ground state.", "r²SCAN+rVV10 puts Cu's and Ag's filled d levels too high, so such a compound's gap is typically 0.6 to 1.1 eV too narrow, and can close."], "caution": "Some of these results are doubtful; see the notes after them.", "structure": {"cell": {"a": 13.861, "b": 4.132, "c": 5.985, "beta": 115.6}, "sites": [["Ag", "2a", 0, 0, 0], ["Zn", "2a", 0.3405, 0, 0.3465], ["In", "2a", 0.6696, 0, 0.6629], ["Se", "2a", 0.1792, 0, 0.9424], ["Se", "2a", 0.496, 0, 0.2661], ["Se", "2a", 0.8344, 0, 0.5642]], "relaxed_in": "r²SCAN+rVV10", "starting_structure": "a calculated one, made by putting other elements into a structure from the Materials Project or the Crystallography Open Database and relaxing it with the learned potential PET-OMat"}, "values": {"powder_d_pm_per_V": null, "largest_d_with_pump_and_harmonic_polarised_alike_pm_per_V": null}, "ground_state": {"method": "r²SCAN+rVV10", "program": "dft", "energy_above_hull_meV_per_atom": 18, "magnetic_order": "none"}, "notes_on_the_results": {"notes": ["This run failed a check, so its figures are only in these notes, as calculated, and aren't given as values. In r²SCAN+rVV10 the least direct gap is only 0.39 eV, under our limit of 0.7 eV, below which a response of third order depends strongly on the gap, and may not be converged.", "d = χ⁽²⁾/2 in pm/V, with x along a, y along b and z normal to both: d₁₁ = +74.4, d₃₁ = −44.4, d₁₂ = +40.5, d₁₃ = −29.9, d₃₃ = −26.8, d₃₂ = −12.1, and symmetry gives the rest.", "Kurtz and Perry's root mean square over orientations, as for a powder, is 57.3 pm/V. With the pump and its harmonic polarised alike, d reaches 94.0 pm/V, at θ = 74° from z and φ = 180° from x.", "The electrons' refractive index at low frequency is 2.769 for light polarised at θ = 89° from z and φ = 180° from x; 2.791 at θ = 1° from z and φ = 0° from x; 2.818 along b (x lies along a, and z is normal to a and b). Miller's ratio, the powder's d over the cube of the mean susceptibility of 6.80, is 0.182 pm/V. The run bounds its own numerical error at 0.42 pm/V in an entry of d."]}, "run_times": {"this_property": ["r²SCAN DFPT Raman tensors and χ⁽²⁾ with their ground state (6 atoms, 144 k-points, 700-point k-mesh for the density and further k-points of its own for the field's response): 9.2 min on 16 vCPUs (AMD EPYC)."]}}